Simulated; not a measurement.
{"formula": "CsCaNdBr6", "space_group": "P-31c", "property": "effective masses", "method": {"name": "r²SCAN+rVV10 without spin–orbit coupling or phonons, as the bare bands' conductivity masses, averaged over each edge's carriers at 300 K", "program": "Our DFT code and BoltzTraP2 26.3.1"}, "notes": ["A carrier's mass is the harmonic mean over directions.", "The distance to the next band is the least at one k-point, among the states within 0.1 eV of the edge.", "Real 4f levels, which are left out, can lie within the gap, and then take the place of a band edge.", "Coordinates of k are in the reciprocal axes of the conventional cell.", "The remaining notes are on the crystal's structure and ground state.", "Nd is calculated as trivalent, with its 4f electrons held in the core, so their moment and levels are left out. Its PAW file is pslibrary's, regenerated with an added f projector that was set by agreement with VASP.", "The gap in r²SCAN+rVV10 is usually too narrow, but the 4f levels that are left out, above all Pr's and Tb's, can really lie inside a wide gap, and make the real one narrower still."], "caution": "Some of these results are doubtful; see the notes after them.", "values": {"electron_mass_mₑ": 8.9, "electron_masses_by_direction_mₑ": {"in the ab plane": 8.3, "along c": 10}, "electron_density_of_states_mass_mₑ": 13, "effective_density_of_conduction_states_at_300_K_per_cm3": 1.2e+21, "conduction_bottom_at": "near k = (0.22, 0.22, 0.11)", "distance_to_the_next_conduction_band_eV": 0.0, "hole_mass_mₑ": 4.6, "hole_masses_by_direction_mₑ": {"in the ab plane": 6.5, "along c": 2.9}, "hole_density_of_states_mass_mₑ": 11, "effective_density_of_valence_states_at_300_K_per_cm3": 9.1e+20, "valence_top_at": "near k = (0.31, 0, 0)", "distance_to_the_next_valence_band_eV": 0.0}, "structure": {"cell": {"a": 7.571, "c": 14.785}, "sites": [["Cs", "2b", 0, 0, 0], ["Ca", "2c", "1/3", "2/3", 0.25], ["Nd", "2d", "2/3", "1/3", 0.25], ["Br", "12i", -0.0009, 0.389, 0.6352]], "relaxed_in": "r²SCAN+rVV10", "starting_structure": "a calculated one from the Alexandria database"}, "ground_state": {"method": "r²SCAN+rVV10", "program": "our DFT code", "energy_above_hull_meV_per_atom": 52, "magnetic_order_without_4f_moments": "none"}, "notes_on_the_results": {"notes": ["A check of the slopes at some points suggests that the interpolation makes the holes about 8% too heavy."], "on_the_method": {"known_error": "We have no test on bands as narrow as its electrons' and holes', whose masses depend strongly on the functional, and whose real carriers often hop as small polarons."}}, "run_times": {"this_property": ["Our DFT code, r²SCAN+rVV10 single point with band energies, 6 runs (18 atoms, 18 k-points): from 8 s (bands at 12 k-points) to 83 s (bands at 320 k-points) on 16 vCPUs (Intel Xeon), summing to 4.2 min.", "Our DFT code, r²SCAN+rVV10 single point with band energies (18 atoms, 18 k-points, bands at 2 k-points): 20 s on 4 vCPUs (Intel Xeon).", "BoltzTraP2, band interpolation and Boltzmann transport (18 atoms, 21 bands, 332 irreducible k-points): 12 s on 4 vCPUs (AMD EPYC).", "Together these used 69 vCPU-minutes."]}}